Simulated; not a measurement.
{"formula": "SnNb2O6", "space_group": "C2/c", "property": "the gap in a hybrid that is tuned to an exact condition in this crystal", "method": {"name": "an optimally tuned hybrid, starting from the crystal as relaxed in r²SCAN", "program": "Our DFT code; Quantum ESPRESSO 7.5 and the patched development version 8.0dev_s227 for the tuning; Wannier90 4.0.3", "run_in": "an optimally tuned hybrid with spin–orbit coupling", "in_general": "It is a PBE-based variant of Wing et al.'s hybrid (arXiv:2012.03278). Exact exchange has a share 1/ε∞ at long range. At short range it is tuned until removing an electron from a valence Wannier function costs its level's depth. Elements beyond Ni bring spin–orbit coupling. On 16 simple solids' measured cells, ours missed measured gaps by 0.13 eV on average, 0.4 at worst, allowing for omitted zero-point motion. Quantum ESPRESSO gives the energies, Wannier90 the function, pydefect the images' term and our DFT code the bands. Our own scripts find the share and the function's level and spread, and take spin–orbit coupling and off-mesh edges from a simpler hybrid.", "caveats": ["With r²SCAN's permittivity in place of a hybrid's, this version's gaps lay 0.1 eV under the published method's on average in 16 solids, and 0.3 eV under at most."]}, "notes": ["The crystal as relaxed in r²SCAN was calculated, with no atom moved, in a hybrid based on PBE whose share of exact exchange changes smoothly with the distance between electrons, from one value to another, and is half-way at 1.3 Å. That distance, set by a range parameter of 0.2 per bohr, is held fixed. Quantum ESPRESSO and Wannier90 tuned the share, and our DFT code gave the bands."], "caution": "Some of these results are doubtful; see the notes after them.", "values": {"band_gap_by_the_optimally_tuned_hybrid_in_eV": 3.13, "excess_of_the_least_direct_gap_over_the_band_gap_by_the_optimally_tuned_hybrid_in_eV": 0.14, "tuned_share_of_exact_exchange_at_short_range_in_%": 40, "spread_of_the_Wannier_function_that_it's_tuned_on_in_Å²": 2.27}, "structure": {"cell": {"a": 17.168, "b": 4.892, "c": 5.586, "beta": 91.4}, "sites": [["Sn", "4e", 0, 0.2273, 0.25], ["Nb", "8f", 0.1699, 0.2407, 0.6749], ["O", "8f", 0.0729, 0.0804, 0.5931], ["O", "8f", 0.1435, 0.4605, 0.9267], ["O", "8f", 0.2192, 0.0607, 0.3508]], "relaxed_in": "r²SCAN", "starting_structure": "a measured one from the Crystallography Open Database"}, "notes_on_the_results": {"notes": ["At long range the share is 16.1%, the inverse of the electronic permittivity, which by perturbation theory in r²SCAN is 6.22, the mean of the principal values 5.58, 6.04 and 7.03.", "The share at short range was tuned on a Wannier function of the topmost isolated valence bands (19 per formula unit). Of the functions nearest to Sn, which make up 69% of the levels near the valence top, it had the highest mean level in a first trial. Its centre is 0.45 Å from Sn, and its spread is 2.27 Å². The functions nearest to O make up 31%, and tuning on one of them could move the gap by a few tenths of an eV or more. The functions were made from r²SCAN's bands, with a GGA's pseudopotentials, remade without their model core charges. The share is tuned on the valence bands above a separation of 0.5 eV, and with another choice of bands the share, and so the gap, may be appreciably different.", "In exact theory, taking an electron out of the highest filled level costs just that level's depth. A solid's bands are too spread out to show whether a hybrid obeys this, so it is asked of the function. In a cell of 72 atoms, with 0.34 eV added for the hole's periodic images, taking the electron out cost 0.27 eV more than the depth at a share of 26%, and 0.02 eV more than the depth at a share of 39%. A straight line through those gives the tuned share, 40.0%. An error of a tenth in the images' term would move that by 1.8 points.", "Band gap in the tuned hybrid, with spin–orbit coupling: 3.13 eV, indirect, from the zone-boundary point k = (1, 0, 0) to a point near k = (0.97, 0.28, 0.17). The least direct gap is 3.27 eV, at a point near k = (0.99, 0.21, 0.05). Without the coupling the band gap is the same. Here k is in the reciprocal axes of the conventional cell."], "on_the_method": {"caveats": ["The functions were made from r²SCAN's bands, with a GGA's pseudopotentials, remade without their model core charges. The share is tuned on the valence bands above a separation of 0.5 eV, and with another choice of bands the share, and so the gap, may be appreciably different."]}}, "run_times": {"this_calculation": ["Our DFT code, r²SCAN DFPT permittivity and Born charges with their ground state (18 atoms, 72 k-points, further k-points of its own for the field's response): 16 s on 16 vCPUs (AMD EPYC).", "pydefect, image-charge correction: 2 s on 4 vCPUs (Intel Xeon).", "Our DFT code, PBE-based global hybrid single point with band energies (18 atoms, 36 k-points, bands at 6 k-points): 2.8 min on 16 vCPUs (Intel Xeon).", "Our DFT code, range-separated hybrid single point (18 atoms, 36 k-points): 44 s on 16 vCPUs (Intel Xeon).", "Our DFT code, r²SCAN+SOC single point with band energies (18 atoms, 32 k-points, with a search for the band edges over many further k-points): 13 s on 16 vCPUs (AMD EPYC).", "Our DFT code, PBE-based global hybrid+SOC single point with band energies (18 atoms, 36 k-points, bands at 3 k-points): 8.8 min on 32 vCPUs (Intel Xeon)."]}}